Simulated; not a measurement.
{"formula": "NaBa2Ag2", "space_group": "P4/mbm", "property": "optical response and colour of a metal", "method": {"name": "r²SCAN", "program": "dft", "known_error": "In our tests on 21 metals, its reflectance near 633 nm missed the measured one by 4 percentage points in the median, but by 19 to 28 in copper, TiN and AuAl₂, and in an earlier test by 38 in VN."}, "notes": ["The spectrum is that of independent particles, without local fields or spin–orbit coupling. The free electrons' damping isn't calculated, but taken as 0.1 eV. The transitions between bands are smeared by 0.1 eV, and their lifetimes, which would smooth peaks and dips, are left out.", "A reflectance is a flat surface's at normal incidence, and the colour is that of its mirror reflection in daylight. They and ε are means over polarisations. The film is free-standing and has that mean ε, and the sunlight is AM1.5G. The sphere is far smaller than the wavelength, and a value for a range is a mean over photon energy. The dip is the lowest clear local minimum from 390 to 750 nm, and its place is only rough.", "r²SCAN puts the filled d bands of Ag too high, so any transitions from them begin too low, in a true metal by some tenths of an eV.", "The lowest plasmon is taken as the first energy at which ε₁ rises through zero with an ε₂ under 2, or under 5 if that zero is sharp. The strongest peak of energy loss can lie far higher."], "values": {"unscreened_plasma_energy_of_free_electrons_eV": 2.67, "least_unscreened_plasma_energy_over_polarisations_eV": 2.61, "polarisation_of_plasmon_and_onset": "across c", "lowest_plasmon_eV": 4.24, "interband_onset_eV": null, "width_of_clear_window_above_plasmon_eV": 0.0, "reflectance_percent": {"450 nm": 48, "550 nm": 47, "633 nm": 58, "650 nm": 59}, "permittivity_at_633_nm": {"ε1": -5.1, "ε2": 6.8}, "dip_in_reflectance": {"wavelength_nm": 510, "reflectance_percent": 41}, "interband_ε2": {"0.5 eV": 54, "0.75 eV": 30, "1 eV": 29, "1.25 eV": 21, "1.5 eV": 13, "2 eV": 6.6, "3 eV": 4.6, "5 eV": 2.2}, "plasmonic_quality_−ε1/ε2_at_633_nm": 0.75, "colour_CIELAB": {"L*": 75, "a*": 10, "b*": 2, "C*": 10}, "sunlight_absorbed_by_an_opaque_piece_percent": 41, "daylight_through_a_10_nm_film_percent": 54, "width_of_hyperbolic_range_eV": 0.0, "absorption_of_a_small_sphere_in_water_um2_per_um3": {"400 to 700 nm": 42, "700 to 1350 nm": 8.3}, "mean_interband_ε2_from_800_to_2500_nm": 27}, "structure": {"cell": {"a": 8.917, "c": 4.571}, "sites": [["Na", "2a", 0, 0, 0], ["Ba", "4h", 0.1739, 0.6739, 0.5], ["Ag", "4g", 0.3848, 0.8848, 0]], "relaxed_in": "r²SCAN", "starting_structure": "a calculated one from the Open Quantum Materials Database"}, "ground_state": {"method": "r²SCAN", "program": "dft", "energy_above_hull_meV_per_atom": 1, "magnetic_order": "none"}, "notes_on_the_results": {"notes": ["The free electrons' plasma energy is 2.67 eV (2.6 across c and 2.8 along c). The plasmon is given for light polarised across c, since no other principal axis has a lower one. With the transitions between bands, the lowest plasmon lies at 4.24 eV, where that polarisation's ε₁ rises through zero and ε₂, with the free electrons' part, is 1.7. By axis, the lowest plasmons are: 4.24 eV across c and 7.22 eV (a zero at 4.93 eV is too damped) along c.", "Up to 8 eV, the mean ε₂ of the transitions between bands has a local peak of 3.3 at 5.8 eV. For light polarised across c, the ε₂ of the transitions between bands is already over 1 at 0.3 eV, the lowest energy that is looked at, so no onset is given. It is over 1 at the plasmon, so no clear window, in which it would stay under 1, opens there.", "At 633 nm, by axis, ε is −6.8 + 6.0i across c and −1.8 + 8.4i along c. Depending on the polarisation, it reflects 65% across c and 44% along c, a contrast of 21 points.", "Between 0.5 and 5 eV, a small sphere of it in water absorbs with its most prominent peak at 3.60 eV, where its cross-section for each volume is 112 μm² per μm³ and ε is −2.4 + 2.3i for the polarisation that absorbs most. The sphere's plasmon needs ε₁ near −3.5 and a small ε₂.", "From 7.54 eV to 8 eV, the highest that is looked at, ε₁ is negative for one polarisation and positive for another, and that is the widest of several such stretches. But to count as hyperbolic it has to be larger in size than ε₂ in both, and no such range is 0.05 eV wide. Within that stretch it comes nearest at 7.99 eV, where ε is 0.20 + 0.74i across c and −0.21 + 0.62i along c."]}, "run_times": {"this_property": ["r²SCAN single point with independent-particle optics (10 atoms, 160 k-points, 80-point k-mesh for the optics, 185 bands, k·p interpolation between the k-points): 2.7 min on 4 vCPUs (Intel Xeon)."]}}